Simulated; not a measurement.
{"formula": "NaLaSn2Se4", "space_group": "P2/m", "property": "refractive index and optical absorption", "method": {"name": "r²SCAN+rVV10 by independent particles, moved to HSE06's gap, without excitons, local fields, phonons or spin–orbit coupling", "program": "dft", "known_error": "In our tests on 54 crystals with direct gaps over 1.2 eV, it missed the refractive index measured below the gap by 3% on average, while Abbe numbers were about a quarter too high, and absorption near the edge was often only half the measured."}, "notes": ["r²SCAN+rVV10 misplaces the f levels of La, so the transitions from or to them are unreliable.", "The onsets share the error of HSE06's gap. In our tests on 150 semiconductors to which it gave 1 to 4 eV, HSE06 missed the measured gap by 0.3 eV on average, and was up to about 1 eV too narrow in ionic ones.", "Coordinates of k are in the reciprocal axes of the conventional cell.", "The remaining notes are on the crystal's structure and ground state.", "The gap in r²SCAN+rVV10 is typically 20 to 30% too narrow, by our tests."], "caution": "Some of these results are doubtful; see the notes after them.", "values": {"refractive_index_at_long_wavelengths": 3.13, "electronic_permittivity": 9.79, "refractive_index_at_589_nm": 3.77, "refractive_index_at_589_nm_by_polarisation": {"at 37° from a": 3.63, "at 19° from c": 3.82, "along b": 3.87}, "birefringence_at_long_wavelengths": 0.151, "birefringence_at_589_nm": 0.244, "abbe_number": null, "onset_of_direct_absorption_at_1_per_μm_eV": 1.97, "onset_above_band_gap_eV": 0.58, "onset_of_direct_absorption_at_10_per_μm_eV": 2.53, "direct_absorption_at_589_nm_per_μm": 4.0, "efficiency_of_an_ideal_solar_cell_0.5_μm_thick_by_direct_absorption_percent": 20.0}, "structure": {"cell": {"a": 7.253, "b": 4.283, "c": 7.509, "beta": 108.73}, "sites": [["Na", "1a", 0, 0, 0], ["La", "1e", 0.5, 0.5, 0], ["Sn", "1f", 0, 0.5, 0.5], ["Sn", "1g", 0.5, 0, 0.5], ["Se", "2m", 0.2521, 0, 0.7529], ["Se", "2n", 0.255, 0.5, 0.2504]], "relaxed_in": "r²SCAN+rVV10", "starting_structure": "a calculated one from the Alexandria database"}, "ground_state": {"method": "r²SCAN+rVV10", "program": "dft", "energy_above_hull_meV_per_atom": 74, "magnetic_order": "none"}, "notes_on_the_results": {"notes": ["Every transition is moved up by 0.22 eV, which makes the least direct gap 1.39 eV, as in HSE06. That is also its band gap.", "The transition across r²SCAN+rVV10's least direct gap, at the zone-boundary point k = (0, 0, 0.5), is weak: its Kane energy 2|p|²/m is 0.38 eV, as a mean over polarisations. The first transition at that point whose mean Kane energy is 1 eV or more lies 0.52 eV higher.", "Direct absorption that is under 1 per μm, but can still matter in a thick piece, begins at the least direct gap of 1.39 eV.", "Some polarisation reaches 1 per μm at 1.93 eV, and at 2.01 eV all of them do, a spread of 0.08 eV. The first polarisation lies at 33° from c and the last at 4° from a, 80° apart.", "Up to 8 eV, the mean ε₂, smoothed by 0.1 eV, has a peak of 20 at 4.2 eV.", "Light of 589 nm lies above the direct gap, so the index there is the real part of a complex one, which we haven't tested and which can change fast with the wavelength. The mean index rises by 0.5262 from 656 to 486 nm, for an Abbe number of 5.3, which doesn't count, since the crystal absorbs at or near those wavelengths.", "Sunlight (AM1.5G) offers 33.2 mA/cm² above the band gap of 1.39 eV, of which a film 500 nm thick on a mirror, with no reflection at its front, absorbs 20.1. With only the radiative loss of a perfect absorber with that gap, a film's efficiency would be 20.0%."]}, "run_times": {"this_property": ["HSE06 single point with band energies (8 atoms, 80 k-points, bands at 3 k-points): 35 s on 16 vCPUs (Intel Xeon).", "r²SCAN+rVV10 single point with independent-particle optics (8 atoms, 80 k-points, 108 bands, k·p interpolation between the k-points): 76 s on 4 vCPUs (Intel Xeon).", "r²SCAN+rVV10 single point with independent-particle optics (8 atoms, 80 k-points, 1 k-point for the optics, 25 empty bands): 33 s on 4 vCPUs (Intel Xeon).", "Together these used 17 vCPU-minutes."]}}